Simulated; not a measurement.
{"formula": "CuNiFe4O8", "space_group": "C2/m", "property": "lattice thermal conductivity", "of": {"temperature_K": 600}, "method": {"name": "the phonons' Boltzmann equation with three-phonon, four-phonon and isotope scattering but none by spins, and wave-like tunnelling between branches, on forces from r²SCAN+U", "program": "The DFT code, phono3py 4.13 and FourPhonon 1.3, with our own scripts for the force constants", "known_error": "In our test of r²SCAN near 300 K on 44 crystals that are bonded in three dimensions, it lay typically 13% above single crystals' measured values and 50% above polycrystals', and one in ten was off by a factor of 2. None of those was a metal or a magnet, or held hydrogen."}, "notes": ["The crystal is taken as perfectly ordered, and any mixing of its elements on one kind of site, as in a solid solution, would usually lower the conductivity, and greatly if their masses differ widely.", "The conductivity is a mean over directions, for the perfect lattice as it is at 0 K, whether or not that survives to this temperature.", "The force constants were fitted to the forces in 100 randomly displaced supercells, with Born charges found by perturbation theory with PBEsol+U, on the crystal as relaxed in that, with a U of 7 eV on Cu, 3.5 eV on Fe and 6.2 eV on Ni.", "The forces are those of the ferrimagnetic state that was calculated, at 0 K. Heat that the spins carry is left out, and so is their scattering of phonons. That scattering would lower the lattice's part, above all where the spins are disordered. In our test at 300 K, MnF₂, MnO and MnTe, and NiO and Fe₂O₃ with a U, came out at 0.7 to 1.4 times their measured conductivities, but Cr₂O₃ at 3.4 times.", "The strongest bonds set the cubic forces' share, which says little of a loosely held atom.", "The carriers' medians are weighted by the heat that each mode carries, and that of the free path needn't be the product of the other two. These medians follow whichever modes still carry the heat, so more scattering can raise them.", "Branches are counted from the lowest at each wavevector.", "The phonons' mesh has 490 wavevectors, and a listed mode's share of the heat is that of all its equivalent wavevectors together. The modes nearest Γ also stand for the longer waves that the mesh misses, so their shares, and those of the lowest frequencies, depend on the mesh.", "Tunnelling between branches is in the conductivity, and is left out of the shares of the heat and of the medians.", "An element's sites are numbered in the order in which the structure lists them.", "The heat capacity and the diffusivity too are the vibrations' alone.", "Wavevectors q are in the reciprocal axes of the conventional cell.", "The remaining notes are on the crystal's structure and ground state.", "r²SCAN binds monovalent Cu in oxides too weakly against divalent Cu and the metal, by about 0.1 eV for each Cu atom in our test against measurement. So it makes Cu₂O unstable against CuO and Cu, though the real one is stable.", "r²SCAN+U can choose the wrong magnetic order, or give one to a crystal that really has none."], "caution": "The crystal's structure or ground state is in some doubt; see the notes after the results.", "structure": {"cell": {"a": 10.383, "b": 5.872, "c": 5.84, "beta": 124.52}, "sites": [["Cu", "2a", 0, 0, 0], ["Ni", "2c", 0, 0, 0.5], ["Fe", "4e", 0.25, 0.25, 0], ["Fe", "4i", 0.3843, 0, 0.6388], ["O", "4i", 0.2452, 0, 0.7548], ["O", "4i", 0.2695, 0, 0.2504], ["O", "8j", 0.0119, 0.2356, 0.7718]], "relaxed_in": "r²SCAN+U (U = 2.4 eV on Ni and 2.5 eV on Fe)", "starting_structure": "a calculated one from the Materials Project"}, "values": {"conductivity_W_per_m_K": 9.2, "conductivity_by_axis_W_per_m_K": {"a": 8.2, "b": 10, "c": 9.4}, "principal_conductivities_W_per_m_K": [8.0, 9.4, 10], "isotopically_pure_conductivity_W_per_m_K": 9.2, "conductivity_in_100_nm_grains_W_per_m_K": 5.8, "conductivity_by_axis_within_one_100_nm_grain_W_per_m_K": {"a": 5.0, "b": 6.7, "c": 5.9}, "frequency_below_which_heat_is_carried_in_100_nm_grains_cm-1": {"50%": 93, "90%": 241}, "percent_of_heat_by_the_lowest_three_branches_in_100_nm_grains": 75, "lattice_thermal_diffusivity_mm2_per_s": 2.5, "isochoric_heat_capacity_MJ_per_m3_K": 3.68, "heat_carriers": {"median_free_path_nm": 48, "median_speed_km_per_s": 3.7, "median_lifetime_ps": 12, "percent_of_heat_capacity_that_carries_half_the_heat": 0.5}, "frequency_below_which_heat_is_carried_cm-1": {"50%": 71, "90%": 189}, "percent_of_heat_by_frequency_cm-1": {"0 to 50": 25, "50 to 100": 45, "100 to 150": 15, "150 to 200": 5, "200 to 250": 4, "250 to 300": 2, "over 300": 4}, "percent_of_heat_by_branch": {"1": 24, "2": 39, "3": 21, "4": 1, "5": 1, "6": 1, "7 to 42": 12}, "modes_that_carry_the_most_heat": [{"branch": 1, "at": "q = (1/5, 0, 0)", "equivalent_wavevectors": 2, "frequency_cm-1": 29, "speed_km_per_s": 3.7, "lifetime_ps": 110, "percent_of_heat": 3.5}, {"branch": 3, "at": "q = (3/35, 0, −1/7)", "equivalent_wavevectors": 2, "frequency_cm-1": 64, "speed_km_per_s": 7.4, "lifetime_ps": 25, "percent_of_heat": 3.5}, {"branch": 2, "at": "q = (3/35, 1/7, −1/7)", "equivalent_wavevectors": 4, "frequency_cm-1": 49, "speed_km_per_s": 4.1, "lifetime_ps": 47, "percent_of_heat": 3.4}, {"branch": 2, "at": "q = (1/5, 0, 0)", "equivalent_wavevectors": 2, "frequency_cm-1": 30, "speed_km_per_s": 3.8, "lifetime_ps": 98, "percent_of_heat": 3.2}, {"branch": 3, "at": "q = (0, 1/7, 0)", "equivalent_wavevectors": 2, "frequency_cm-1": 62, "speed_km_per_s": 7.5, "lifetime_ps": 22, "percent_of_heat": 3.2}, {"branch": 2, "at": "q = (0, 1/7, 0)", "equivalent_wavevectors": 2, "frequency_cm-1": 31, "speed_km_per_s": 3.8, "lifetime_ps": 85, "percent_of_heat": 3.2}, {"branch": 2, "at": "q = (2/7, 1/7, −1/7)", "equivalent_wavevectors": 4, "frequency_cm-1": 52, "speed_km_per_s": 4.0, "lifetime_ps": 42, "percent_of_heat": 2.8}, {"branch": 2, "at": "q = (3/35, 0, −1/7)", "equivalent_wavevectors": 2, "frequency_cm-1": 31, "speed_km_per_s": 3.7, "lifetime_ps": 71, "percent_of_heat": 2.5}], "heat_capacity_weighted_anharmonic_linewidth_percent_of_frequency": 3.4, "cubic_forces_at_classical_thermal_displacements_percent_of_harmonic": 25, "four_phonon_percent_of_heat_carrying_phonons_scattering": 9, "tunnelling_percent_of_conductivity": 8}, "ground_state": {"method": "r²SCAN+U", "program": "dft", "energy_above_hull_meV_per_atom": 20, "magnetic_order": "ferrimagnetic"}, "notes_on_the_results": {"notes": ["The direction of the lowest principal value lies 11° from the normal to b and c.", "The conductivity would be 9% higher without four-phonon scattering, and unchanged in the relaxation-time approximation.", "Our own correction for the longest sound waves, which phono3py's mesh samples poorly, gives 16% of the conductivity.", "The grains' walls are taken to scatter every phonon. The conductivity in grains includes 0.73 W/(m K) of tunnelling, which was calculated again with the walls' scattering added to the modes' widths. The values by axis within one grain include tunnelling.", "Tunnelling isn't calculated again for the mean values without four-phonon scattering and with one isotope of each element, but is held at 0.72 W/(m K).", "By the fitted force constants, the lowest optical mode at Γ is 131 cm⁻¹, with 56% of its kinetic energy on Cu, 20% on Ni and 17% on Fe (14% on Fe1); and the lowest mode of the waves that double the cell, at q = (1, 0, 1/2), is 90 cm⁻¹, moving the atoms mostly along b, with 58% of its kinetic energy on Fe (45% on Fe1 and 13% on Fe2), 26% on O (10% on O3) and 16% on Ni. A mode can be low because its atoms are heavy, so these shares needn't show which atom is held most loosely.", "A separate calculation of its harmonic spectrum, by frozen waves, found no imaginary mode at its own wavevectors.", "The remaining notes are on the crystal's structure and ground state.", "The crystal has moments on Cu, which has no U, and in our tests on such compounds the gap in r²SCAN+U was typically a third of HSE06's."]}, "run_times": {"this_property": ["Drawing of randomly displaced supercells: 2 s on 4 vCPUs (AMD EPYC).", "r²SCAN+U single point, 104 runs (spin-polarised): from 15 s (42 atoms, 12 k-points) to 62 s (70 atoms, 12 k-points) on 16 vCPUs, summing to 56 min.", "PBEsol+U single point, 4 runs (14 atoms, spin-polarised): from 9 s (48 k-points, light settings) to 13 s (4×4×4 k-mesh) on 4 vCPUs (AMD EPYC), summing to 44 s.", "PBEsol+U single point (14 atoms, 294 k-points, spin-polarised): 17 s on 16 vCPUs (AMD EPYC).", "PBEsol+U search for the lowest filling of the orbitals, 2 runs (14 atoms, 16 k-points, spin-polarised, light settings): 8 to 11 s each on 4 vCPUs (AMD EPYC).", "PBEsol+U relaxation (14 atoms, 4×4×4 k-mesh, spin-polarised, 6 steps): 12 s on 16 vCPUs (AMD EPYC).", "PBEsol+U single point with band energies, 2 runs (14 atoms, 294 k-points, spin-polarised): 15 s (bands at 21 k-points) and 30 s (bands at 135 k-points) on 16 vCPUs (AMD EPYC).", "PBEsol+U DFPT permittivity and Born charges with their ground state (14 atoms, 144 k-points, further k-points of its own for the field's response, spin-polarised): 52 s on 16 vCPUs (AMD EPYC).", "phono3py and FourPhonon, phonon Boltzmann transport with three-phonon scattering and randomly sampled four-phonon processes, after a fit of force constants to given forces (14 atoms, 490 three-phonon q-points): 6.6 min on 16 vCPUs (AMD EPYC).", "Together these used 17 vCPU-hours."]}}